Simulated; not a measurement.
{"formula": "PuGa6", "space_group": "P4/nbm", "property": "relaxed structure and formation energy", "method": {"name": "r²SCAN", "program": "dft", "known_error": "On compounds of Pa to Cm in our tests, with or without rVV10, it missed over 50 measured formation enthalpies by 0.07 to 0.08 eV per atom and 147 volumes by 2.2% on average."}, "notes": ["A learned potential took the relaxation's first steps, and DFT finished it. No distortion of lower symmetry was looked for, except any that an order of spins or orbitals brings, so the crystal may be unstable against one.", "The values with spin–orbit coupling rest on a further run, with no atom moved and the spins started along c. All the others leave it out. With Pa to Cm we haven't tested the coupling's effect on the formation energy, which can differ much between functionals.", "The hull is built from a list of measured and predicted phases of these elements, in the same method. Most of those were relaxed by a learned potential and then loosely by DFT, which in a few left the potential's cell as it was.", "In our tests the cohesive energies of Th to Cm missed by up to 1 eV per atom.", "The density takes Pu's mass number as 244.", "The states at the Fermi level are averaged over about 0.1 eV.", "A label such as Ga1 counts that element's sites, in the structure's order.", "Our list of phases has no other structure of this formula, so none was compared.", "A partly filled 5f shell has several states in r²SCAN, and a calculation can end in one that is up to 0.1 eV per atom above the lowest, with another gap and another ranking of the magnetic orders. In our tests, r²SCAN's volumes for metals with moments on plutonium ran from 6% too small to 10% too large.", "The moments on plutonium are the spins alone, without the orbital moment, which opposes the spin and is usually as large or larger. The real moments on plutonium, and their order, may be quite different, and in many such metals they vanish. With five 5f electrons plutonium's real moment is about 1 μB at most, and with six it is zero, so a larger spin here doesn't mean a larger real moment.", "Plutonium has no stable isotope, so this crystal is radioactive.", "DFT can miss strong correlation in the 5f bands of plutonium, so the real states at the Fermi level may be quite different.", "r²SCAN can give a metal moments that are too large, or that the real one lacks, and can choose the wrong order."], "structure": {"origin_choice": 2, "cell": {"a": 5.944, "c": 7.66}, "sites": [["Pu", "2c", 0.75, 0.25, 0], ["Ga", "4g", 0.25, 0.25, 0.1583], ["Ga", "8m", 0.0424, 0.9576, 0.3456]], "relaxed_in": "r²SCAN", "before_relaxation": {"source": "a measured one from the Crystallography Open Database", "space_group": "P4/nbm", "origin_choice": 2, "cell": {"a": 5.942, "c": 7.617}, "sites": [["Pu", "2c", 0.75, 0.25, 0], ["Ga", "4g", 0.25, 0.25, 0.167], ["Ga", "8m", 0.063, 0.937, 0.35]]}}, "values": {"formation_energy_eV_per_atom": -0.287, "energy_above_hull_meV_per_atom": 0, "cohesive_energy_eV_per_atom": 3.18, "band_gap_eV": 0.0, "states_at_fermi_level_per_eV_per_atom": 0.44, "unenhanced_sommerfeld_coefficient_mJ_per_K2_per_mol_of_atoms": 1.03, "density_g_per_cm3": 8.13, "volume_Å3_per_atom": 19.33, "magnetic_order": "antiferromagnetic", "kind_of_order_is_decided_in_this_method": true, "net_moment_μB_per_formula_unit": 0.0, "formation_energy_with_spin_orbit_eV_per_atom": -0.275, "band_gap_with_spin_orbit_eV": 0.0, "states_at_fermi_level_with_spin_orbit_per_eV_per_atom": 0.47, "dimensions_of_bonding": 3, "is_polar": false, "nearest_neighbours_Å": {"Ga–Ga": 2.43, "Pu–Ga": 3.17}, "neighbours": {"Pu": "16 Ga (4 at 3.17, 8 at 3.21 and 4 at 3.61 Å)", "Ga1": "5 Ga (1 at 2.43 and 4 at 2.57 Å) and 4 Pu at 3.21 Å", "Ga2": "7 Ga (1 at 2.47, 2 at 2.57 and 4 at 3.01 Å) and 2 Pu at 3.17 and 3.61 Å [3 more Ga at 3.42 to 3.49 Å]"}, "lowest_mixture_of_other_formulas": [{"formula": "Pu3Ga11", "space_group": "Immm", "share_of_atoms": 0.667, "formation_energy_eV_per_atom": -0.43, "structure_is_from": "Alexandria"}, {"formula": "Ga", "share_of_atoms": 0.333}], "energy_above_that_mixture_meV_per_atom": 0}, "measured": ["Measured at an unlisted temperature: a = 5.942 Å and c = 7.617 Å (Ellinger and Zachariasen, Acta Crystallographica 19, 281, 1965; COD 2310189). The relaxed volume is 0.6% larger. In the measured cell, the relaxed fractional coordinates put every atom within 0.18 Å of its measured place.", "Measured: formation enthalpy -0.3525 eV/atom (solution calorimetry).", "Measured: formation enthalpy -238.1 kJ/mol (solution calorimetry)."], "notes_on_the_results": {"notes": ["The formation energy is relative to distorted δ-Pu (not its usual form, antiferromagnetic in r²SCAN, unlike the real metal) and α-Ga.", "The relaxed crystal is itself among the listed phases, one from the Materials Project, and the Materials Project or the COD lists a sample in its space group."]}, "run_times": {"relaxation_and_ground_state": ["r²SCAN single point, 3 runs (14 atoms, spin-polarised): from 35 s (36 k-points) to 73 s (192 k-points, light settings) on 4 vCPUs (AMD EPYC), summing to 3.0 min.", "r²SCAN single point, 12 runs (spin-polarised): from 23 s (14 atoms, 250 k-points, light settings) to 5.2 min (28 atoms, 128 k-points, light settings) on 16 vCPUs (AMD EPYC), summing to 19 min.", "r²SCAN relaxation, 2 runs (14 atoms, 150 k-points, spin-polarised): 1.7 min (7 steps) and 3.0 min (5 steps) on 16 vCPUs (AMD EPYC).", "r²SCAN single point with band energies (14 atoms, 360 k-points, bands at 90 k-points, spin-polarised): 2.3 min on 16 vCPUs (AMD EPYC).", "r²SCAN single point with density of states (14 atoms, 64 k-points, 512-point k-mesh for the density of states, spin-polarised): 59 s on 16 vCPUs (AMD EPYC).", "r²SCAN+SOC single point with density of states (14 atoms, 64 k-points, 512-point k-mesh for the density of states): 3.5 min on 16 vCPUs (AMD EPYC).", "Together these used 8.3 vCPU-hours."]}}